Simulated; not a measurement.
{"fragment": "Si3H8", "formula": "Si3H8", "covered_by": "Ni*, 9 in the cell, or 7.8 a nm²", "face": "NiSi(111)", "about": "Part of a network of reactions for the thermal atomic layer deposition of NiSi on itself. The slab was cut from the crystal at rev-vdW-DF2's lattice (a = 5.156, b = 3.364, c = 5.600 Å), and is 8.2 Å thick, with its lowest 57% of atoms held and Ni and Si outermost. In rev-vdW-DF2 it had the lowest surface energy, by only 1 to 3%, of 39 endings of 9 low-index faces that aren't polar, each in its smallest cell, at chemical potentials midway between those of the film's equilibria with its two neighbouring solids. In rev-vdW-DF2's tests of this slab with Cl, CO and an adatom, a finer k-mesh than the energies' moved an energy of adsorption by up to 0.01 eV (0.8%), a wider cell (where the site was the same) by 0.009 eV (0.7%), and more held layers by 0.03 eV (2.3%), where the percentages are of those energies' mean size.", "method": "Plane-wave PAW DFT in our DFT code. rev-vdW-DF2 made the structures and vibrations, from starts that learned potentials proposed, and r²SCAN+rVV10, optB88-vdW and RPBE are single points on those structures. optB88-vdW is close kin to rev-vdW-DF2, so their agreement shows little. RPBE has no dispersion, so it binds large fragments too weakly, to the slab and to each other. A star marks what is adsorbed. Energies are electronic, with no zero-point energy unless they say so. PET-MAD ran with D3 dispersion. The slab is Ni42Si48, with its lowest 51 atoms held, in a cell of 1.16 nm² by 27.5 Å, with a dipole correction. Its k-mesh is 2×2 shifted for structures and 3×3 shifted for energies, which are extrapolated from a Gaussian smearing of 0.2 eV. Each energy had a search for lower electronic states. rev-vdW-DF2's also tested for a magnet, and the other methods have spin only where it found one. But r²SCAN+rVV10, which favours magnets, was tried with spin on this layer in any case. In a bond or a structure the slab's atoms are marked (s) and the layer's (l), and z is from the slab's highest atom under the layer alone. Atoms count as bonded within 1.22 times the sum of their covalent radii plus 0.1 Å, and hollows of different stacking aren't told apart. The layer serves as the surface. Its atoms stay near their places in the lowest arrangement found in which all touch the slab, and none of the slab's moves by over about 1.8 Å. Each energy is taken against that layer alone. Whatever the equation names is added to the whole layer. Whether such a layer would form, or last at a process's temperature, isn't tested here.", "the_layer_alone_in_rev-vdW-DF2": {"copies_by_their_bonds": {"Ni to 1 Ni and 3 Si": 6, "Ni to 2 Ni and 3 Si": 3}, "contacts_of_bonding_length_between_copies": {"Ni–Ni": 9}}, "known_errors": ["Against 9 binding energies of H, O and small molecules on Ru, Rh and Ir, derived from measurements, the mean absolute error was 0.33 eV (29% of the mean size) in rev-vdW-DF2, 0.49 (43%) in r²SCAN+rVV10, 0.33 (29%) in optB88-vdW and 0.29 (25%) in RPBE. In rev-vdW-DF2, all of them were too strong. RPBE's error is mostly that of NH₃ and two alkanes, which it binds too weakly or not at all. In rev-vdW-DF2, 7 differences between them of over 0.2 eV (0.61 on average) were 25% off, and 100% had the right sign. So rev-vdW-DF2 missed our pass mark (0.2 eV and 25%, with differences under 50% off and 85% right in sign). Trends between faces are barely tested. No measured case had a halogen, a precursor or a large ligand, or was on Mo or a compound.", "That check is of clean faces. Among spectators only two values were checked, water's binding among O on Ru and CO's barrier to burning among O on Rh (with 0.44 of a layer, against the measured 0.5), and the mean absolute error was 0.18 eV (20% of the mean size) in rev-vdW-DF2, 0.33 (37%) in r²SCAN+rVV10, 0.18 (21%) in optB88-vdW and 0.27 (30%) in RPBE. These are too few for a pass.", "A lower arrangement may exist. A fragment that is no step's reactant has seldom had such a start.", "Of 161 random states and tops on covered faces, a search twice as long from another seed found one lower by over 0.1 eV for 29 (18%), by 1.12 eV at most, and only a higher one for 25. It found one for 1 of the 2 that had none.", "In 14 random cases with no spin in the narrower cells, VASP's r²SCAN+rVV10 gave the saddles' heights over their two ends within 0.008 eV of this program's on average (1.0% of their mean size), and 0.04 eV at worst."], "search": "The learned potential PET-MAD relaxed 112 starts. The starts brought the free molecule down onto the layer, so a lower form may lie behind a barrier. Another learned potential relaxed the lowest again, with more starts. DFT relaxed 3 of the proposed structures.", "outcome": "No minimum was found in which it and the layer both stay whole. In rev-vdW-DF2 the lowest of the starts that broke gave SiH3SiH2SiH2* + H*.", "run_times": ["a search for a fragment's layers with the learned potential PET-MAD (117 atoms): 2,787 s on 16 vCPUs (AMD EPYC).", "anneals by molecular dynamics, and relaxations with a learned potential, and not DFT (99 atoms): 106 s on one shared H100.", "relaxations with a learned potential, and not DFT, 2 runs (99 to 110 atoms): 1 to 18 s each on one shared H100.", "rev-vdW-DF2 relaxation of a slab in our DFT code, 7 runs (99 to 110 atoms): 80 to 782 s each on 16 vCPUs (AMD EPYC, Intel Xeon).", "rev-vdW-DF2 single point on a slab in our DFT code, with a search for lower electronic states, 3 runs (99 atoms): 62 to 419 s each on 16 vCPUs (AMD EPYC, Intel Xeon).", "a search for a fragment's poses with the learned potential PET-MAD (110 atoms): 734 s on 16 vCPUs (Intel Xeon).", "r²SCAN+rVV10 single point on a slab in our DFT code, with a search for lower electronic states, 2 runs (99 atoms): 191 to 416 s each on 16 vCPUs (AMD EPYC).", "optB88-vdW single point on a slab in our DFT code, with a search for lower electronic states (99 atoms): 49 s on 16 vCPUs (AMD EPYC).", "RPBE single point on a slab in our DFT code, with a search for lower electronic states (99 atoms): 40 s on 16 vCPUs (AMD EPYC)."]}